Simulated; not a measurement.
{"formula": "C10H14CuIS2", "space_group": "C2/m", "property": "Bader charges", "method": {"name": "r²SCAN+rVV10, with Bader's analysis of the density", "program": "our DFT code", "known_error": "In our tests on over 100 crystals, our DFT code's and VASP's mean charges of an element differed by 0.01 e in the median, and by about 0.3 e at most, in perchlorates, where our DFT code's match a calculation with all the electrons."}, "notes": ["Sites are numbered by element in the order of the structure's list, and are given only where an element's atoms differ by 0.05 e or more.", "A Bader charge is not an oxidation state: in a salt it's usually smaller, and in an alloy it also counts how the atoms share the space.", "Our own script averages the atoms' charges, and gives any maximum of the density on a bond between two like atoms of a non-metal or metalloid to those atoms.", "The values leave out spin–orbit coupling.", "The remaining notes are on the crystal's structure and ground state.", "r²SCAN binds monovalent Cu in halides too weakly against divalent Cu and the metal, by 0.3 to 0.5 eV for each Cu atom in our tests against measurement. So it makes the real CuCl, CuBr and CuI unstable, and halides with less Cu too stable.", "r²SCAN+rVV10 puts Cu's and Ag's filled d levels too high, so such a compound's gap is typically 0.6 to 1.1 eV too narrow, and can close."], "values": {"mean_charges_e": {"Cu": 0.42, "C": -0.06, "H": 0.05, "S": 0.01, "I": -0.52}, "charges_of_unlike_sites_e": {"C1": -0.02, "C2": -0.02, "C3": -0.15, "C4": -0.02, "C5": -0.08, "H1": 0.03, "H2": 0.06, "H3": 0.02, "H4": 0.06, "H5": 0.05, "H6": 0.09, "H7": 0.02}, "mean_basin_volumes_Å3": {"Cu": 14.3, "C": 10.6, "H": 6.8, "S": 21.8, "I": 49.5}}, "structure": {"cell": {"a": 8.584, "b": 21.054, "c": 7.306, "beta": 107.28}, "sites": [["Cu", "4g", 0, 0.0632, 0], ["C", "8j", 0.1523, 0.2532, 0.811], ["C", "8j", 0.1682, 0.3687, 0.3705], ["C", "8j", 0.1731, 0.1955, 0.9089], ["C", "8j", 0.2289, 0.3077, 0.9015], ["C", "8j", 0.2392, 0.0877, 0.724], ["H", "8j", 0.0742, 0.3963, 0.4075], ["H", "8j", 0.0767, 0.255, 0.663], ["H", "8j", 0.1085, 0.3307, 0.2734], ["H", "8j", 0.182, 0.4346, 0.1463], ["H", "8j", 0.1773, 0.0502, 0.6256], ["H", "8j", 0.213, 0.3528, 0.826], ["H", "8j", 0.2489, 0.3477, 0.501], ["S", "8j", 0.0717, 0.1271, 0.7863], ["I", "4i", 0.2539, 0, 0.2163]], "relaxed_in": "r²SCAN+rVV10", "starting_structure": "a measured one from the Crystallography Open Database"}, "ground_state": {"method": "r²SCAN+rVV10", "program": "our DFT code", "energy_above_hull_meV_per_atom": 94, "magnetic_order": "none"}, "notes_on_the_results": {"notes": ["The basins leave out 2% of the cell, where the density is under 0.001 electrons per bohr³.", "The remaining notes are on the crystal's structure and ground state.", "Its volume ends 8% smaller than in the measured structure from which it began. The calculation leaves out thermal and zero-point expansion."]}, "run_times": {"this_property": ["Our DFT code, r²SCAN+rVV10 single point with Bader charges (56 atoms, 75 k-points): 32 s on 16 vCPUs (AMD EPYC)."]}}